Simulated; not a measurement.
{"formula": "Ba7Cu3H17", "space_group": "P31c", "property": "band gap", "method": {"name": "HSE06, without phonons or spin–orbit coupling, but for the values that name the coupling", "program": "dft", "known_error": "In our tests on 80 compounds of Cu or Ag, HSE06 missed the measured gap by 0.35 eV on average, and was usually too narrow."}, "notes": ["HSE06's band edges were sought on its k-mesh, at points where the ground state's bands lie at or near their edges, and where its own levels pointed to a narrower gap. So a place that symmetry doesn't fix is usually taken from those bands, and is only rough.", "Coordinates of k are in the reciprocal axes of the conventional cell."], "values": {"band_gap_eV": 2.43, "gap_type": "indirect", "valence_top_at": "Γ", "conduction_bottom_at": "near k = (0.67, −0.33, 0.06)", "least_direct_gap_eV": 2.54, "least_direct_gap_at": "near k = (0.51, −0.23, 0.02)", "band_gap_with_spin_orbit_eV": 2.43}, "structure": {"cell": {"a": 11.74, "c": 7.491}, "sites": [["Ba", "2b", "1/3", "2/3", 0], ["Ba", "6c", 0.104, 0.5445, 0.4803], ["Ba", "6c", 0.1235, 0.2714, 0.8362], ["Cu", "6c", 0.1595, 0.8185, 0.2482], ["H", "2b", "1/3", "2/3", 0.3329], ["H", "2b", "1/3", "2/3", 0.6437], ["H", "6c", 0.074, 0.6712, 0.1666], ["H", "6c", 0.0865, 0.9006, 0.1835], ["H", "6c", 0.0991, 0.404, 0.1593], ["H", "6c", 0.1236, 0.4975, 0.822], ["H", "6c", 0.1705, 0.823, 0.4654]], "relaxed_in": "r²SCAN", "starting_structure": "a calculated one from the Materials Project"}, "ground_state": {"method": "r²SCAN", "program": "dft", "energy_above_hull_meV_per_atom": 1, "band_gap_eV": 1.85, "magnetic_order": "none"}, "notes_on_the_results": {"notes": ["Spin–orbit coupling doesn't change the gap in r²SCAN on this structure, and so is taken not to change HSE06's."]}, "run_times": {"this_property": ["HSE06 single point with band energies (54 atoms, 12 k-points, bands at 5 k-points): 72 s on 32 vCPUs (AMD EPYC).", "r²SCAN+SOC single point with band energies (54 atoms, 12 k-points, with a search for the band edges over many further k-points): 3.1 min on 16 vCPUs (AMD EPYC).", "Together these used 88 vCPU-minutes.", "Of these, the runs added for a study of the band edges with spin–orbit coupling (methods run: r²SCAN+SOC) used 49 vCPU-minutes.", "A calculation may also rest on runs that weren't added for it."]}}